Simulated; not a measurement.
{"formula": "Sr3NiPtO6", "space_group": "R-3c", "property": "effective masses", "method": {"name": "r²SCAN+U without spin–orbit coupling or phonons, as the bare bands' conductivity masses, averaged over each edge's carriers at 300 K", "program": "The DFT code and BoltzTraP2 26.3.1", "known_error": "We have no test on magnets or on bands as narrow as its electrons', whose masses depend strongly on the functional and the U, and whose real carriers often hop as small polarons."}, "notes": ["A carrier's mass is the harmonic mean over directions.", "The distance to the next band is the least at one k-point, among the states within 0.1 eV of the edge.", "A density-of-states mass is that of one band with both spins which would hold as many carriers.", "Spin–orbit coupling on its heavy atoms can change the masses markedly.", "The moments are held in their order, which a real crystal may have lost at 300 K. Another order, even of nearly the same energy, can halve or double a heavy mass.", "These masses can depend strongly on the U, and with the same U two codes differed by a quarter in one of our tests. Real carriers in such a crystal may hop as small polarons, which are left out.", "Coordinates of k are in the reciprocal axes of the conventional cell.", "The remaining notes are on the crystal's structure and ground state.", "In our tests on oxides of divalent Mn or Ni, the gap in r²SCAN with a U was mostly too narrow, by up to 1.8 eV.", "With spin–orbit coupling a gap in r²SCAN+U is usually too narrow, so it needn't be nearer the real one than the gap without.", "r²SCAN+U can choose the wrong magnetic order, or give one to a crystal that really has none."], "caution": "The crystal's structure or ground state is in some doubt; see the notes after the results.", "values": {"electron_mass_mₑ": 8.5, "electron_masses_by_direction_mₑ": {"in the ab plane": 19, "along c": 4.0}, "electron_density_of_states_mass_mₑ": 12, "effective_density_of_conduction_states_at_300_K_per_cm3": 1.1e+21, "conduction_bottom_at": "near k = (0, 0.14, 1.25)", "distance_to_the_next_conduction_band_of_its_spin_eV": 0.0, "distance_to_the_conduction_bottom_of_the_other_spin_eV": 0.21, "hole_mass_mₑ": 2.3, "hole_masses_by_direction_mₑ": {"in the ab plane": 4.1, "along c": 1.2}, "hole_density_of_states_mass_mₑ": 3.1, "effective_density_of_valence_states_at_300_K_per_cm3": 1.3e+20, "valence_top_at": "zone-boundary point k = (0.5, 0.5, 0)", "distance_to_the_next_valence_band_of_its_spin_eV": 0.06, "distance_to_the_valence_top_of_the_other_spin_eV": 0.14}, "structure": {"cell": {"a": 9.59, "c": 11.201}, "sites": [["Sr", "18e", 0.3648, 0, 0.25], ["Ni", "6a", 0, 0, 0.25], ["Pt", "6b", 0, 0, 0], ["O", "36f", 0.0258, 0.1744, 0.3852]], "relaxed_in": "r²SCAN+U (U = 2.4 eV on Ni)", "starting_structure": "a calculated one from the Materials Project"}, "ground_state": {"method": "r²SCAN+U", "program": "dft", "energy_above_hull_meV_per_atom": 0, "magnetic_order": "ferromagnetic", "kind_of_order_is_decided_in_this_method": false}, "notes_on_the_results": {"notes": ["The remaining notes are on the crystal's structure and ground state.", "The magnetic order is undecided, since the lowest states are too close to rank with confidence.", "The gap depends on the order: in r²SCAN+U and on the same k-points, another state, with opposed spins and no net moment, has a gap that is 0.13 eV wider."]}, "run_times": {"this_property": ["r²SCAN+U single point with band energies, 6 runs (22 atoms, 128 k-points, spin-polarised): from 13 s (bands at 1 k-point) to 3.2 min (bands at 320 k-points) on 16 vCPUs, summing to 8.9 min.", "BoltzTraP2, band interpolation and Boltzmann transport (22 atoms, 22 bands, 430 irreducible k-points): 12 s on 4 vCPUs (Intel Xeon).", "Together these used 2.4 vCPU-hours."]}}